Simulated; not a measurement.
{"series": "A free film of monoclinic (P2₁/c) Hf0.5Zr0.5O2 with (-111) faces, 5 layers of cations thick, at its crystal's own lattice, with n × (O replaced by NH) on each face of the cell", "what_changes": "the number n", "about": "These values are gathered from the members' own records, and the series may have further members that aren't given here. A pair of members is compared in the methods that have both. The methods disagree on it if two put it in opposite orders, each by more than any stated margin, and it's otherwise too close to tell if one is within that margin. Signs are counted likewise. A percentage is null where the mean size is within the margin. Agreement between methods doesn't show that they're right.", "quantities": [{"quantity": "the mean surface energy of its two faces, against free NH3 and H2O at 0 K, in J/m²", "methods_and_checks": ["Single points, in VASP unless another code is named, on r²SCAN+rVV10 structures that the learned potential PET-MAD searched, at 0 K with static nuclei. One-shot HSE06 is HSE06's energy and levels on r²SCAN+rVV10's orbitals, without self-consistency. It hasn't been checked against measurements. A search with twice the effort, from another seed, found a lower form, by over 0.02 J/m², in 3 of 34 films with an ending or moved ions that keep their phase. The largest gain was 0.09 J/m², or 8% of their mean surface energy. The records give the forms so found, but a film with no such start may have missed as much."], "members": [{"member": "n = 2", "r²SCAN+rVV10": 2.145, "r²SCAN": 1.937, "PBEsol": 1.771, "LDA": 1.991, "one-shot HSE06": 1.76}, {"member": "n = 4", "r²SCAN+rVV10": 3.06, "r²SCAN": 2.873, "PBEsol": 2.621, "LDA": 2.838, "one-shot HSE06": 2.635}], "agreement": {"margin": 0.02, "all methods": {"on_each_member's_sign": {"agree": 2, "disagree": 0}, "on_each_pair's_order": {"agree": 1, "disagree": 0}}, "r²SCAN against r²SCAN+rVV10": {"on_each_member's_sign": {"agree": 2, "disagree": 0}, "on_each_pair's_order": {"agree": 1, "disagree": 0}, "mean_difference": -0.197, "mean_absolute_difference_as_percent_of_the_mean_size": 7.6, "mean_absolute_difference_in_changes_between_members_as_percent_of_their_mean_size": 2.3}, "PBEsol against r²SCAN+rVV10": {"on_each_member's_sign": {"agree": 2, "disagree": 0}, "on_each_pair's_order": {"agree": 1, "disagree": 0}, "mean_difference": -0.407, "mean_absolute_difference_as_percent_of_the_mean_size": 15.6, "mean_absolute_difference_in_changes_between_members_as_percent_of_their_mean_size": 7.1}, "LDA against r²SCAN+rVV10": {"on_each_member's_sign": {"agree": 2, "disagree": 0}, "on_each_pair's_order": {"agree": 1, "disagree": 0}, "mean_difference": -0.188, "mean_absolute_difference_as_percent_of_the_mean_size": 7.2, "mean_absolute_difference_in_changes_between_members_as_percent_of_their_mean_size": 7.4}, "one-shot HSE06 against r²SCAN+rVV10": {"on_each_member's_sign": {"agree": 2, "disagree": 0}, "on_each_pair's_order": {"agree": 1, "disagree": 0}, "mean_difference": -0.405, "mean_absolute_difference_as_percent_of_the_mean_size": 15.6, "mean_absolute_difference_in_changes_between_members_as_percent_of_their_mean_size": 4.4}}}, {"quantity": "the film's energy over the compound's usual crystal, against free NH3 and H2O at 0 K, in meV per cation", "methods_and_checks": ["Single points, in VASP unless another code is named, on r²SCAN+rVV10 structures that the learned potential PET-MAD searched, at 0 K with static nuclei. One-shot HSE06 is HSE06's energy and levels on r²SCAN+rVV10's orbitals, without self-consistency. It hasn't been checked against measurements. A search with twice the effort, from another seed, found a lower form, by over 0.02 J/m², in 3 of 34 films with an ending or moved ions that keep their phase. The largest gain was 0.09 J/m², or 8% of their mean surface energy. The records give the forms so found, but a film with no such start may have missed as much."], "members": [{"member": "n = 2", "r²SCAN+rVV10": 588.8, "r²SCAN": 531.5, "PBEsol": 486.0, "LDA": 546.4, "one-shot HSE06": 483.0}, {"member": "n = 4", "r²SCAN+rVV10": 839.6, "r²SCAN": 788.5, "PBEsol": 719.1, "LDA": 778.7, "one-shot HSE06": 723.1}], "agreement": {"margin": 3.0, "all methods": {"on_each_member's_sign": {"agree": 2, "disagree": 0}, "on_each_pair's_order": {"agree": 1, "disagree": 0}}, "r²SCAN against r²SCAN+rVV10": {"on_each_member's_sign": {"agree": 2, "disagree": 0}, "on_each_pair's_order": {"agree": 1, "disagree": 0}, "mean_difference": -54.2, "mean_absolute_difference_as_percent_of_the_mean_size": 7.6, "mean_absolute_difference_in_changes_between_members_as_percent_of_their_mean_size": 2.5}, "PBEsol against r²SCAN+rVV10": {"on_each_member's_sign": {"agree": 2, "disagree": 0}, "on_each_pair's_order": {"agree": 1, "disagree": 0}, "mean_difference": -112.0, "mean_absolute_difference_as_percent_of_the_mean_size": 15.6, "mean_absolute_difference_in_changes_between_members_as_percent_of_their_mean_size": 7.1}, "LDA against r²SCAN+rVV10": {"on_each_member's_sign": {"agree": 2, "disagree": 0}, "on_each_pair's_order": {"agree": 1, "disagree": 0}, "mean_difference": -51.6, "mean_absolute_difference_as_percent_of_the_mean_size": 7.2, "mean_absolute_difference_in_changes_between_members_as_percent_of_their_mean_size": 7.4}, "one-shot HSE06 against r²SCAN+rVV10": {"on_each_member's_sign": {"agree": 2, "disagree": 0}, "on_each_pair's_order": {"agree": 1, "disagree": 0}, "mean_difference": -111.0, "mean_absolute_difference_as_percent_of_the_mean_size": 15.6, "mean_absolute_difference_in_changes_between_members_as_percent_of_their_mean_size": 4.3}}}, {"quantity": "the film's gap, in eV", "methods_and_checks": ["Single points, in VASP unless another code is named, on r²SCAN+rVV10 structures that the learned potential PET-MAD searched, at 0 K with static nuclei. One-shot HSE06 is HSE06's energy and levels on r²SCAN+rVV10's orbitals, without self-consistency. The crystals' ionisation energies in HSE06, one-shot or self-consistent, against 9 from photoemission on oxides and GaN: 7% off on average (our mark is 10%), and 3 are too large in size; the changes between them are 71% off (mark 50%), and 24 of 27 go the right way. This missed our marks. A search with twice the effort, from another seed, found a lower form, by over 0.02 J/m², in 3 of 34 films with an ending or moved ions that keep their phase. The largest gain was 0.09 J/m², or 8% of their mean surface energy. The records give the forms so found, but a film with no such start may have missed as much. With hydrogen on the faces, the levels depend on which of several nearly tied arrangements is lowest. In 33 of our first 94 watered films with several forms, those within 0.1 eV of each other differed by over 0.5 eV in the vacuum's step, and by up to 1.9 eV, or 30% of an ionisation energy. One-shot gaps are wider than self-consistent ones by 10% in TiO2, 32% in CeO2, and within 5% of them in our other compounds that had both."], "members": [{"member": "n = 2", "r²SCAN+rVV10": 3.8, "one-shot HSE06": 4.87}, {"member": "n = 4", "r²SCAN+rVV10": 3.79, "one-shot HSE06": 4.58}], "agreement": {"margin": 0.05, "one-shot HSE06 against r²SCAN+rVV10": {"on_each_member's_sign": {"agree": 2, "disagree": 0}, "on_each_pair's_order": {"agree": 0, "disagree": 0, "too_close_to_tell": 1}, "mean_difference": 0.93, "mean_absolute_difference_as_percent_of_the_mean_size": 24.5, "mean_absolute_difference_in_changes_between_members_as_percent_of_their_mean_size": null}}}, {"quantity": "the crystal's ionisation energy through the film's faces, as their mean, in eV", "methods_and_checks": ["Single points, in VASP unless another code is named, on r²SCAN+rVV10 structures that the learned potential PET-MAD searched, at 0 K with static nuclei. One-shot HSE06 is HSE06's energy and levels on r²SCAN+rVV10's orbitals, without self-consistency. The crystals' ionisation energies in HSE06, one-shot or self-consistent, against 9 from photoemission on oxides and GaN: 7% off on average (our mark is 10%), and 3 are too large in size; the changes between them are 71% off (mark 50%), and 24 of 27 go the right way. This missed our marks. A search with twice the effort, from another seed, found a lower form, by over 0.02 J/m², in 3 of 34 films with an ending or moved ions that keep their phase. The largest gain was 0.09 J/m², or 8% of their mean surface energy. The records give the forms so found, but a film with no such start may have missed as much. With hydrogen on the faces, the levels depend on which of several nearly tied arrangements is lowest. In 33 of our first 94 watered films with several forms, those within 0.1 eV of each other differed by over 0.5 eV in the vacuum's step, and by up to 1.9 eV, or 30% of an ionisation energy. One-shot gaps are wider than self-consistent ones by 10% in TiO2, 32% in CeO2, and within 5% of them in our other compounds that had both."], "members": [{"member": "n = 2", "r²SCAN+rVV10": 6.09, "one-shot HSE06": 6.82}, {"member": "n = 4", "r²SCAN+rVV10": 4.97, "one-shot HSE06": 5.7}], "agreement": {"margin": 0.05, "one-shot HSE06 against r²SCAN+rVV10": {"on_each_member's_sign": {"agree": 2, "disagree": 0}, "on_each_pair's_order": {"agree": 1, "disagree": 0}, "mean_difference": 0.73, "mean_absolute_difference_as_percent_of_the_mean_size": 13.2, "mean_absolute_difference_in_changes_between_members_as_percent_of_their_mean_size": 0.0}}}, {"quantity": "the energy of the change from the bare film, against free NH3 and H2O at 0 K, in eV for each (O replaced by NH)", "methods_and_checks": ["Single points, in VASP unless another code is named, on r²SCAN+rVV10 structures that the learned potential PET-MAD searched, at 0 K with static nuclei. One-shot HSE06 is HSE06's energy and levels on r²SCAN+rVV10's orbitals, without self-consistency. It hasn't been checked against measurements. A search with twice the effort, from another seed, found a lower form, by over 0.02 J/m², in 3 of 34 films with an ending or moved ions that keep their phase. The largest gain was 0.09 J/m², or 8% of their mean surface energy. The records give the forms so found, but a film with no such start may have missed as much."], "members": [{"member": "n = 2", "r²SCAN+rVV10": 0.983, "r²SCAN": 1.016, "PBEsol": 0.884, "LDA": 0.891, "one-shot HSE06": 0.93}, {"member": "n = 4", "r²SCAN+rVV10": 1.119, "r²SCAN": 1.15, "PBEsol": 1.025, "LDA": 1.026, "one-shot HSE06": 1.065}], "agreement": {"margin": 0.03, "all methods": {"on_each_member's_sign": {"agree": 2, "disagree": 0}, "on_each_pair's_order": {"agree": 1, "disagree": 0}}, "r²SCAN against r²SCAN+rVV10": {"on_each_member's_sign": {"agree": 2, "disagree": 0}, "on_each_pair's_order": {"agree": 1, "disagree": 0}, "mean_difference": 0.032, "mean_absolute_difference_as_percent_of_the_mean_size": 3.0, "mean_absolute_difference_in_changes_between_members_as_percent_of_their_mean_size": 1.5}, "PBEsol against r²SCAN+rVV10": {"on_each_member's_sign": {"agree": 2, "disagree": 0}, "on_each_pair's_order": {"agree": 1, "disagree": 0}, "mean_difference": -0.0965, "mean_absolute_difference_as_percent_of_the_mean_size": 9.2, "mean_absolute_difference_in_changes_between_members_as_percent_of_their_mean_size": 3.7}, "LDA against r²SCAN+rVV10": {"on_each_member's_sign": {"agree": 2, "disagree": 0}, "on_each_pair's_order": {"agree": 1, "disagree": 0}, "mean_difference": -0.0925, "mean_absolute_difference_as_percent_of_the_mean_size": 8.8, "mean_absolute_difference_in_changes_between_members_as_percent_of_their_mean_size": 0.7}, "one-shot HSE06 against r²SCAN+rVV10": {"on_each_member's_sign": {"agree": 2, "disagree": 0}, "on_each_pair's_order": {"agree": 1, "disagree": 0}, "mean_difference": -0.0535, "mean_absolute_difference_as_percent_of_the_mean_size": 5.1, "mean_absolute_difference_in_changes_between_members_as_percent_of_their_mean_size": 0.7}}}, {"quantity": "the mean surface stress, in N/m", "methods_and_checks": ["Single points, in VASP unless another code is named, on r²SCAN+rVV10 structures that the learned potential PET-MAD searched, at 0 K with static nuclei. One-shot HSE06 is HSE06's energy and levels on r²SCAN+rVV10's orbitals, without self-consistency. It hasn't been checked against measurements. A search with twice the effort, from another seed, found a lower form, by over 0.02 J/m², in 3 of 34 films with an ending or moved ions that keep their phase. The largest gain was 0.09 J/m², or 8% of their mean surface energy. The records give the forms so found, but a film with no such start may have missed as much."], "members": [{"member": "n = 2", "r²SCAN+rVV10": 2.82}, {"member": "n = 4", "r²SCAN+rVV10": 1.69}]}]}